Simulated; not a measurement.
{"material": "amorphous SiO₂/largely crystalline HfO₂ with an oxide layer of 75% In and 25% V", "family": "dipole layers between amorphous silica and largely crystalline hafnia", "design": {"dopant": "In", "codopant": "V", "share": 25}, "added_cations_1e14_per_cm2": {"In": 5.44, "V": 1.81}, "method": "Learned potentials made this structure. NEP89 quenched the two films, and PET-MAD relaxed them, and then, with every mass set to 25 u, melted the middle of the stack at 5000 K, held it at 3200 K for 4.5 ps, cooled it to 1400 K in 9 ps and then to 100 K, and relaxed it. r²SCAN at 500 eV (PAW, Γ point, dipole correction) then relaxed it for up to 12 steps, towards 0.12 eV/Å. Atoms tagged 0 stayed where the potentials put them, and those tagged 2 moved as one body. The undoped stacks' and crystalline oxides' values were calculated beforehand in the DFT code, with the same PAW files. A threshold shift is the vacuum step of a blank, which is the same stack with a layer of HfO₂, less this stack's.", "check_against_measurements": "This method missed its check: for six elements, differences between mean shifts were 0.32 V off, where 0.25 was allowed and predicting no change gives 0.44. That supports a large change's direction, and not its size. The other quantities are unchecked. No measured shift was compared for In. No measured shift was compared for V.", "limits": "There is no silicon channel, gate metal or fixed charge, and the layer was put at the interface by hand. The potentials have no explicit long-range electrostatics. PET-MAD's energies favour large dipoles more than r²SCAN's do, so it probably exaggerates differences between layers. The slab's free faces can set its gap. The melt's height is fixed by an assumed volume for each oxide, which the added thickness mostly repeats.", "note": "This is one small glass. Its step scatters from glass to glass by 0.6 to 1.2 V, depending on the layer, so only the mean of many is a prediction. A state's shares are as the DFT code divides it among the atoms, and another division would give other shares.", "zero_of_the_shifts": "The blank only adds HfO₂ to HfO₂, which should shift nothing, yet its vacuum step lies 0.26 ± 0.05 V from that of the stack with no layer, for an unknown cause. So the zero of these shifts is unsure by about that much, and those from the blank were mostly more negative than the measured ones. This layer's mean shift is negative from the blank and positive from the stack with no layer, so the calculation doesn't show which way it moves a threshold.", "threshold_shift_of_all_cells_V": {"mean": -0.093, "standard_error": 0.066, "cells": 123, "mean_from_the_stack_with_no_layer": 0.174}, "r2SCAN": {"vacuum_step_hafnia_less_silica_eV": -0.334, "slab_gap_eV": 1.904, "highest_filled_state_shares": {"O": 0.96, "Si": 0.0, "Hf": 0.04, "V": 0.0, "In": 0.0}, "lowest_empty_state_shares": {"O": 0.46, "Si": 0.01, "Hf": 0.04, "V": 0.13, "In": 0.36}, "threshold_shift_V": -0.896, "largest_force_left_eV_per_angstrom": 0.111, "dopants": {"In": {"effective_coordination_number": 4.41, "oxygen_bond_angstrom": 2.122, "share_of_its_oxygens_on_Si": 0.15, "share_of_its_oxygens_on_Hf": 0.8}, "V": {"effective_coordination_number": 4.12, "oxygen_bond_angstrom": 1.745, "share_of_its_oxygens_on_Si": 0.11, "share_of_its_oxygens_on_Hf": 0.89}}, "Si_O_Si_bridges": 45, "oxygens_on_one_Si": 6, "O_O_bonds": 0}, "structure_from_the_learned_potentials": {"cell_angstrom": [10.5, 10.5, 29.0], "elements": "O Si O O Si Si O O O O O Si O Si O Si O O Si O O O O Si Si O Si O Si O Si O O O Si Si O O Si O O O Si O Si O Si Si Si O O O Si Si O O O Si O O O O O O O Si O O O O O O O O O Hf Hf O O O O O O O O Hf O O O O O O O Hf O O O O O O Hf Hf O O O O Hf O Hf Hf O O O Hf Hf O O O O Hf O O O Hf O Hf O O O Hf Hf Hf O Hf O Hf O Hf Hf Hf Hf O O Hf O V O O O In O O O V O In In In O O O O O In O In", "tags": "1000001100100110001011011011110010101011100100010011000011100010000010102122111222221221122212122111122111111221111212211121222222222211112211111111111111111111111111", "positions_angstrom": [[8.351, 9.46, 9.515], [5.124, 1.172, 6.099], [5.323, 3.706, 8.437], [8.865, 1.651, 5.802], [7.66, 2.62, 6.321], [10.136, 1.412, 6.772], [8.213, 1.055, 12.506], [4.051, 0.322, 10.284], [8.237, 4.099, 6.069], [4.528, 6.225, 8.443], [10.479, 8.533, 12.031], [8.641, 9.618, 7.929], [7.549, 8.554, 5.078], [2.128, 9.176, 14.611], [1.654, 10.483, 15.494], [0.167, 6.698, 8.463], [8.772, 8.165, 7.227], [3.753, 8.69, 8.904], [2.971, 10.054, 9.342], [9.89, 0.076, 7.65], [0.203, 4.253, 9.903], [5.074, 1.265, 12.568], [0.75, 8.021, 7.667], [9.696, 7.248, 11.454], [1.034, 9.752, 11.824], [2.434, 0.303, 7.963], [7.257, 8.724, 10.465], [8.103, 7.746, 11.478], [1.769, 3.919, 10.432], [3.169, 4.412, 9.794], [5.025, 7.752, 8.488], [9.002, 6.321, 5.259], [6.168, 1.735, 10.149], [10.246, 2.674, 7.801], [9.531, 1.659, 11.85], [6.013, 2.256, 8.634], [2.092, 9.514, 13.031], [3.163, 4.462, 7.04], [0.003, 2.702, 9.4], [1.642, 4.33, 12.006], [6.386, 9.807, 11.367], [3.552, 1.296, 5.719], [1.809, 5.321, 6.738], [10.06, 6.179, 16.204], [9.44, 5.14, 6.287], [1.423, 5.681, 8.291], [2.34, 0.419, 6.353], [0.174, 4.472, 12.77], [8.935, 7.883, 5.618], [7.305, 10.165, 7.205], [1.721, 9.717, 10.349], [0.326, 4.422, 14.372], [4.047, 4.688, 8.432], [1.264, 8.144, 6.118], [5.156, 1.198, 7.737], [0.493, 4.634, 6.017], [6.215, 7.882, 9.58], [5.387, 0.684, 11.131], [9.415, 1.833, 10.215], [9.471, 5.82, 7.765], [0.996, 1.225, 5.947], [10.416, 8.448, 5.214], [9.944, 5.889, 12.3], [2.024, 6.709, 5.871], [6.22, 2.295, 5.609], [6.49, 9.203, 6.156], [7.465, 2.416, 7.925], [5.609, 8.139, 7.012], [10.209, 7.089, 9.933], [2.268, 9.375, 5.831], [1.544, 2.339, 9.941], [5.518, 10.246, 5.422], [4.501, 5.062, 23.873], [3.078, 4.595, 18.93], [6.986, 10.311, 22.105], [8.46, 3.312, 23.492], [9.255, 7.235, 19.792], [6.274, 9.206, 17.51], [7.951, 6.996, 18.181], [1.736, 3.308, 22.106], [4.503, 8.56, 23.869], [6.983, 3.313, 22.109], [9.708, 3.32, 21.905], [4.504, 1.561, 23.87], [2.222, 6.61, 17.285], [5.871, 5.062, 22.4], [4.461, 10.314, 21.912], [7.28, 3.276, 18.81], [5.068, 6.993, 18.069], [1.736, 6.808, 22.108], [2.061, 1.556, 23.92], [9.756, 1.564, 23.858], [6.89, 7.364, 15.649], [0.622, 5.059, 22.391], [3.633, 8.768, 14.938], [7.315, 8.563, 23.92], [2.06, 5.056, 23.921], [0.43, 1.814, 20.292], [0.774, 0.674, 18.026], [1.522, 3.705, 16.977], [10.107, 10.453, 19.662], [0.625, 8.558, 22.389], [4.457, 6.814, 21.914], [5.679, 4.85, 20.158], [8.878, 9.494, 15.111], [9.998, 3.394, 18.32], [4.995, 2.998, 19.312], [5.823, 1.459, 17.825], [5.082, 8.176, 16.105], [0.626, 1.558, 22.388], [7.316, 1.561, 23.919], [5.797, 1.481, 20.306], [8.453, 1.208, 19.881], [6.862, 5.336, 18.654], [1.47, 3.157, 19.038], [2.061, 8.56, 23.92], [8.472, 9.168, 19.314], [6.985, 6.811, 22.11], [1.738, 10.309, 22.103], [10.147, 4.051, 16.21], [0.219, 6.646, 18.63], [6.423, 2.915, 15.159], [9.754, 5.064, 23.865], [8.963, 3.207, 19.982], [9.756, 8.56, 23.86], [8.462, 6.81, 23.493], [4.456, 3.317, 21.914], [9.708, 6.813, 21.904], [7.314, 5.061, 23.923], [3.206, 3.308, 23.498], [8.462, 10.31, 23.49], [5.873, 1.561, 22.398], [9.711, 10.312, 21.904], [3.208, 10.308, 23.496], [0.316, 8.628, 20.28], [7.391, 2.382, 16.868], [0.893, 4.796, 20.264], [2.043, 6.265, 19.378], [3.208, 6.808, 23.498], [5.874, 8.562, 22.398], [6.824, 0.138, 19.105], [5.934, 10.068, 14.911], [8.452, 5.265, 19.985], [8.078, 8.634, 16.89], [0.29, 0.656, 12.131], [4.515, 8.382, 18.936], [10.212, 8.716, 17.231], [3.799, 9.388, 17.66], [3.164, 7.893, 19.82], [7.546, 10.087, 13.657], [9.304, 2.26, 15.841], [8.026, 4.492, 16.653], [3.191, 2.043, 18.869], [0.653, 7.303, 16.701], [3.61, 2.221, 15.881], [4.986, 1.448, 14.585], [10.153, 0.355, 16.209], [2.819, 0.768, 17.194], [8.197, 0.408, 17.355], [5.703, 8.995, 20.034], [9.79, 3.158, 12.406], [4.53, 5.956, 15.494], [1.186, 7.939, 15.125], [6.369, 5.09, 15.557], [5.408, 4.204, 17.502], [3.428, 4.542, 16.671]]}, "structure_after_r2SCAN": {"cell_angstrom": [10.5, 10.5, 29.0], "elements": "O Si O O Si Si O O O O O Si O Si O Si O O Si O O O O Si Si O Si O Si O Si O O O Si Si O O Si O O O Si O Si O Si Si Si O O O Si Si O O O Si O O O O O O O Si O O O O O O O O O Hf Hf O O O O O O O O Hf O O O O O O O Hf O O O O O O Hf Hf O O O O Hf O Hf Hf O O O Hf Hf O O O O Hf O O O Hf O Hf O O O Hf Hf Hf O Hf O Hf O Hf Hf Hf Hf O O Hf O V O O O In O O O V O In In In O O O O O In O In", "tags": "1000001100100110001011011011110010101011100100010011000011100010000010102122111222221221122212122111122111111221111212211121222222222211112211111111111111111111111111", "positions_angstrom": [[8.36, 9.462, 9.51], [5.124, 1.172, 6.099], [5.323, 3.706, 8.437], [8.865, 1.651, 5.802], [7.66, 2.62, 6.321], [10.136, 1.412, 6.772], [8.295, 1.056, 12.521], [4.035, 0.356, 10.254], [8.237, 4.099, 6.069], [4.528, 6.225, 8.443], [10.523, 8.612, 12.028], [8.641, 9.618, 7.929], [7.549, 8.554, 5.078], [2.649, 9.394, 14.386], [2.206, 10.699, 15.251], [0.167, 6.698, 8.463], [8.772, 8.165, 7.227], [3.753, 8.69, 8.904], [2.977, 10.063, 9.326], [9.89, 0.076, 7.65], [0.19, 4.273, 9.871], [5.046, 1.35, 12.499], [0.75, 8.021, 7.667], [9.725, 7.332, 11.445], [1.112, 9.82, 11.776], [2.434, 0.303, 7.963], [7.232, 8.767, 10.446], [8.134, 7.898, 11.55], [1.768, 3.94, 10.37], [3.181, 4.412, 9.773], [5.025, 7.752, 8.488], [9.002, 6.321, 5.259], [6.185, 1.751, 10.135], [10.246, 2.674, 7.801], [9.59, 1.714, 11.866], [6.013, 2.256, 8.634], [2.308, 9.587, 12.817], [3.163, 4.462, 7.04], [-0.004, 2.716, 9.394], [1.684, 4.437, 11.9], [6.354, 9.846, 11.278], [3.552, 1.296, 5.719], [1.809, 5.321, 6.738], [10.672, 6.441, 16.049], [9.44, 5.14, 6.287], [1.423, 5.681, 8.291], [2.34, 0.419, 6.353], [0.246, 4.562, 12.692], [8.935, 7.883, 5.618], [7.305, 10.165, 7.205], [1.679, 9.735, 10.259], [0.584, 4.624, 14.233], [4.047, 4.688, 8.432], [1.264, 8.144, 6.118], [5.156, 1.198, 7.737], [0.493, 4.634, 6.017], [6.238, 7.853, 9.572], [5.378, 0.708, 11.105], [9.422, 1.872, 10.235], [9.471, 5.82, 7.765], [0.996, 1.225, 5.947], [10.416, 8.448, 5.214], [9.924, 5.95, 12.256], [2.024, 6.709, 5.871], [6.22, 2.295, 5.609], [6.49, 9.203, 6.156], [7.465, 2.416, 7.925], [5.609, 8.139, 7.012], [10.185, 7.137, 9.917], [2.268, 9.375, 5.831], [1.543, 2.361, 9.908], [5.518, 10.246, 5.422], [5.222, 5.318, 23.63], [3.71, 5.038, 18.837], [7.706, 10.567, 21.862], [9.181, 3.567, 23.249], [9.901, 7.47, 19.593], [6.905, 9.402, 17.366], [8.632, 7.247, 17.967], [2.456, 3.564, 21.863], [5.224, 8.816, 23.626], [7.704, 3.568, 21.866], [10.429, 3.576, 21.662], [5.224, 1.817, 23.626], [2.906, 7.038, 17.201], [6.592, 5.318, 22.156], [5.182, 10.569, 21.669], [7.938, 3.523, 18.551], [5.811, 7.153, 17.915], [2.457, 7.064, 21.865], [2.782, 1.812, 23.676], [10.476, 1.819, 23.615], [7.539, 7.688, 15.362], [1.343, 5.314, 22.148], [4.196, 9.06, 14.55], [8.036, 8.818, 23.677], [2.781, 5.312, 23.678], [1.169, 2.069, 20.054], [1.444, 0.847, 17.813], [2.214, 4.143, 16.813], [10.845, 10.694, 19.466], [1.346, 8.813, 22.146], [5.178, 7.069, 21.671], [6.384, 5.067, 19.928], [9.584, 9.633, 14.911], [10.695, 3.687, 18.181], [5.696, 3.23, 19.087], [6.502, 1.682, 17.62], [5.664, 8.531, 15.764], [1.347, 1.813, 22.145], [8.037, 1.816, 23.676], [6.528, 1.734, 20.076], [9.182, 1.459, 19.583], [7.511, 5.6, 18.399], [2.179, 3.534, 18.876], [2.782, 8.815, 23.677], [9.184, 9.419, 19.161], [7.706, 7.067, 21.867], [2.459, 10.565, 21.86], [10.756, 4.337, 16.147], [0.86, 6.87, 18.431], [7.03, 3.117, 14.935], [10.475, 5.319, 23.622], [9.593, 3.466, 19.781], [10.477, 8.816, 23.617], [9.182, 7.065, 23.25], [5.177, 3.572, 21.671], [10.429, 7.068, 21.661], [8.035, 5.317, 23.68], [3.927, 3.563, 23.255], [9.183, 10.566, 23.247], [6.594, 1.816, 22.155], [10.432, 10.568, 21.661], [3.929, 10.563, 23.253], [1.085, 8.825, 20.034], [8.021, 2.597, 16.632], [1.541, 5.13, 20.089], [2.662, 6.707, 19.322], [3.928, 7.063, 23.255], [6.595, 8.818, 22.154], [7.54, 0.358, 18.907], [6.54, 10.163, 14.716], [9.092, 5.516, 19.763], [8.701, 8.843, 16.678], [0.367, 0.716, 12.117], [5.317, 8.613, 18.662], [10.845, 8.966, 17.061], [4.486, 9.553, 17.316], [3.944, 8.264, 19.578], [8.153, 9.809, 13.513], [9.964, 2.507, 15.766], [8.607, 4.751, 16.451], [3.857, 2.38, 18.667], [1.267, 7.563, 16.562], [4.239, 2.248, 15.709], [5.608, 1.576, 14.422], [10.776, 0.578, 16.006], [3.45, 0.948, 17.037], [8.804, 0.576, 17.077], [6.459, 9.21, 19.832], [9.864, 3.22, 12.416], [5.185, 6.358, 15.283], [1.822, 8.119, 14.985], [6.935, 5.288, 15.307], [5.998, 4.487, 17.26], [4.048, 5.211, 16.676]]}, "run_times": ["melt and quench of 2 cells with the learned potential PET-MAD, 64 runs (166 atoms): 2,128 to 5,548 s each on 4 vCPUs (AMD EPYC, Intel Xeon).", "r²SCAN relaxation, 127 runs (166 atoms): 118 to 1,987 s each on 16 vCPUs (AMD EPYC, Intel Xeon).", "HSE06 single point, 4 runs (166 atoms): 522 to 996 s each on 16 vCPUs (AMD EPYC, Intel Xeon)."]}